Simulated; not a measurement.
{"formula": "C24H26Cd2N4O10", "space_group": "P-1", "property": "spin–orbit splittings at the band edges", "method": {"name": "r²SCAN with spin–orbit coupling", "program": "dft", "known_error": "In our tests on 11 semiconductors with no atom heavier than tellurium, r²SCAN's split-off energies were typically 5% under the measured ones (in Carrier and Wei, arXiv:cond-mat/0403409), while its gaps are usually too narrow, and its spin splittings have had only one test against measurement (Sakano et al., arXiv:1205.3005)."}, "notes": ["The bands, and so the gap, were made self-consistent with spin–orbit coupling, with no atom moved.", "The crystal has an inversion, which with time reversal keeps every level twofold, so no band's spins are split.", "Coordinates of k are in the reciprocal axes of the conventional cell.", "The remaining notes are on the crystal's structure and ground state.", "The gap in r²SCAN+rVV10 is typically 20 to 30% too narrow, by our tests."], "structure": {"cell": {"a": 7.979, "b": 9.262, "c": 9.479, "alpha": 62.88, "beta": 92.73, "gamma": 85.02}, "sites": [["N", "2i", 0.0522, 0.285, 0.2156], ["N", "2i", 0.1795, 0.6862, 0.6749], ["H", "2i", 0.0466, 0.6043, 0.1006], ["H", "2i", 0.0161, 0.2471, 0.6651], ["H", "2i", 0.0755, 0.5474, 0.3061], ["H", "2i", 0.1276, 0.3699, 0.7981], ["H", "2i", 0.1611, 0.9771, 0.221], ["H", "2i", 0.1612, 0.3162, 0.1595], ["H", "2i", 0.1883, 0.881, 0.0152], ["H", "2i", 0.3734, 0.9571, 0.5438], ["H", "2i", 0.3451, 0.1137, 0.8924], ["H", "2i", 0.3761, 0.0361, 0.1007], ["H", "2i", 0.3944, 0.3936, 0.9809], ["H", "2i", 0.3923, 0.4544, 0.1104], ["H", "2i", 0.3563, 0.8291, 0.9248], ["Cd", "2i", 0.3761, 0.5852, 0.5731], ["C", "2i", 0.0128, 0.4478, 0.7883], ["C", "2i", 0.0126, 0.8612, 0.7303], ["C", "2i", 0.0437, 0.9943, 0.2669], ["C", "2i", 0.0503, 0.6144, 0.7492], ["C", "2i", 0.0552, 0.1312, 0.6681], ["C", "2i", 0.1603, 0.8426, 0.6617], ["C", "2i", 0.2051, 0.1144, 0.6016], ["C", "2i", 0.2587, 0.9698, 0.596], ["C", "2i", 0.3085, 0.2538, 0.5394], ["C", "2i", 0.3257, 0.8572, 0.0213], ["C", "2i", 0.387, 0.7126, 0.1804], ["C", "2i", 0.4046, 0.0095, 1.0024], ["O", "2i", 0.2667, 0.3716, 0.5691], ["O", "2i", 0.327, 0.404, 0.0599], ["O", "2i", 0.3368, 0.716, 0.302], ["O", "2i", 0.4309, 0.2451, 0.4628], ["O", "2i", 0.4888, 0.5967, 0.1829]], "relaxed_in": "r²SCAN+rVV10", "starting_structure": "a measured one from the Crystallography Open Database"}, "values": {"r²SCAN_gap_without_the_coupling_eV": 3.81, "r²SCAN_gap_with_the_coupling_eV": 3.81, "valence_top_at": "near k = (0.42, 0.42, 0.42)", "conduction_bottom_at": "near k = (−0.23, 0.5, 0.1)", "valence_spin_splitting_meV": 0, "valence_spin_splitting_coefficient_α_eV_Å": 0, "conduction_spin_splitting_meV": 0, "conduction_spin_splitting_coefficient_α_eV_Å": 0}, "ground_state": {"method": "r²SCAN+rVV10", "program": "dft", "energy_above_hull_meV_per_atom": 116, "magnetic_order": "none"}, "notes_on_the_results": {"notes": ["Without the coupling, neither edge is a threefold level that lies clear of the other bands, so no split-off energy is given."]}, "run_times": {"this_property": ["r²SCAN single point, 2 runs (66 atoms): 9 s (18 k-points) and 23 s (64 k-points) on 16 vCPUs (AMD EPYC).", "r²SCAN single point with band energies, 2 runs (66 atoms, 18 k-points): 18 s (bands at 53 k-points) and 41 s (bands at 108 k-points) on 16 vCPUs (AMD EPYC).", "r²SCAN+SOC single point with band energies (66 atoms, 18 k-points, with a search for the band edges over many further k-points): 30 s on 16 vCPUs (AMD EPYC).", "Together these used 32 vCPU-minutes."]}}